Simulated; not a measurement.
{"formula": "Ba4NiSbO8", "space_group": "Cmmm", "property": "band gap and magnetic moments under pressure", "method": {"name": "r²SCAN+U (U = 2.4 eV on Ni), from cells of slightly less and more volume with the shape and atoms relaxed, at 0 K", "program": "dft", "known_error": "In our tests of r²SCAN on nine mostly stiff crystals without moments, the gap's dE/d ln V was on average 1.0 eV from the measured one and its dE/dP 7 meV per GPa, though a soft crystal's error per GPa can be many times that, and those tests say nothing of a magnet's slopes."}, "notes": ["The slopes leave out spin–orbit coupling, which can change them.", "The remaining notes are on the crystal's structure and ground state.", "In our tests on oxides, the gap in r²SCAN with a U missed measured ones by 0.5 eV on average, and was about as often too wide as too narrow.", "r²SCAN+U can choose the wrong magnetic order, or give one to a crystal that really has none."], "structure": {"cell": {"a": 5.776, "b": 13.111, "c": 5.766}, "sites": [["Ba", "4i", 0, 0.3547, 0], ["Ba", "4j", 0, 0.1424, 0.5], ["Ni", "2a", 0, 0, 0], ["Sb", "2c", 0.5, 0, 0.5], ["O", "4i", 0, 0.1487, 0], ["O", "4j", 0, 0.3473, 0.5], ["O", "8o", 0.2557, 0, 0.2549]], "relaxed_in": "r²SCAN+U (U = 2.4 eV on Ni)", "starting_structure": "a calculated one, made by putting other elements into a structure from the Materials Project or the Crystallography Open Database and relaxing it with the learned potential PET-OMat"}, "values": {"gap_slope_with_pressure_meV_per_GPa": 43.4, "gap_slope_with_log_volume_eV": -4.41, "least_direct_gap_slope_with_log_volume_eV": -4.31, "log_moment_slope_with_log_volume": 1.19, "hydrostatic_bulk_modulus_GPa": 102}, "ground_state": {"method": "r²SCAN+U", "program": "dft", "energy_above_hull_meV_per_atom": 0, "band_gap_eV": 0.77, "band_gap_with_spin_orbit_eV": 0.77, "magnetic_order": "antiferromagnetic"}, "notes_on_the_results": {"notes": ["With 2% less and more volume (steps of 0.02 in ln V), and the shape and atoms relaxed, in the same magnetic order, the pressure changes by +2.15 and −1.92 GPa, which is a bulk modulus of 102 GPa. Each 1% of volume changes a by 0.33%, b by 0.34% and c by 0.33%.", "The r²SCAN+U gap changes by +91 meV when squeezed and by −86 meV when stretched, so dE/d ln V is −4.41 eV and dE/dP is 43.4 meV per GPa.", "The least direct gap changes by +88 meV when squeezed and by −84 meV when stretched, so its dE/d ln V is −4.31 eV and its dE/dP is 42.3 meV per GPa.", "The integral of the spin density's size, which is 0.12 μB per atom, changes by −2.42% when squeezed and by +2.33% when stretched, so d ln m/d ln V is 1.19."]}, "run_times": {"this_property": ["r²SCAN+U relaxation in a fixed cell, 7 runs (28 atoms, 96 k-points, spin-polarised): from 39 s (1 step) to 75 s (4 steps) on 16 vCPUs (AMD EPYC), summing to 6.7 min.", "r²SCAN+U single point with band energies, 3 runs (28 atoms, 96 k-points, bands at 34 k-points, spin-polarised): 34 to 47 s each on 16 vCPUs (AMD EPYC), summing to 2.1 min.", "Together these used 2.4 vCPU-hours."]}}